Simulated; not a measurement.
{"formula": "CuGe3P4", "space_group": "Pmn2_1", "property": "optical response and colour of a metal", "method": {"name": "r²SCAN", "program": "dft", "known_error": "In our tests on 21 metals, its reflectance near 633 nm missed the measured one by 4 percentage points in the median, but by 19 to 28 in copper, TiN and AuAl₂, and in an earlier test by 38 in VN."}, "notes": ["The spectrum is that of independent particles, without local fields or spin–orbit coupling. The free electrons' damping isn't calculated, but taken as 0.1 eV. The transitions between bands are smeared by 0.1 eV, and their lifetimes, which would smooth peaks and dips, are left out.", "A reflectance is a flat surface's at normal incidence, and the colour is that of its mirror reflection in daylight. They and ε are means over polarisations. The film is free-standing and has that mean ε, and the sunlight is AM1.5G. The sphere is far smaller than the wavelength, and a value for a range is a mean over photon energy.", "The lowest plasmon is taken as the first energy at which ε₁ rises through zero with an ε₂ under 2, or under 5 if that zero is sharp. The strongest peak of energy loss can lie far higher."], "caution": "Some of these results are doubtful; see the notes after them.", "structure": {"cell": {"a": 8.08, "b": 6.311, "c": 6.117}, "sites": [["Cu", "2a", 0, 0.1714, 0], ["Ge", "2a", 0, 0.8217, 0.497], ["Ge", "4b", 0.2478, 0.326, 0.4948], ["P", "2a", 0, 0.1729, 0.3682], ["P", "2a", 0, 0.8298, 0.8826], ["P", "4b", 0.2416, 0.3194, 0.8808]], "relaxed_in": "r²SCAN", "starting_structure": "a calculated one from the Alexandria database"}, "values": {"unscreened_plasma_energy_of_free_electrons_eV": 3.57, "least_unscreened_plasma_energy_over_polarisations_eV": 0.94, "polarisation_of_plasmon_and_onset": "along a", "lowest_plasmon_eV": 1.54, "interband_onset_eV": null, "width_of_clear_window_above_plasmon_eV": 0.0, "reflectance_percent": {"450 nm": 46, "550 nm": 42, "633 nm": 38, "650 nm": 37}, "permittivity_at_633_nm": {"ε1": 15, "ε2": 7.7}, "interband_ε2": {"0.5 eV": 6.7, "0.75 eV": 6.6, "1 eV": 6.7, "1.25 eV": 3.4, "1.5 eV": 3.0, "2 eV": 8.3, "3 eV": 13, "5 eV": 14}, "colour_CIELAB": {"L*": 71, "a*": -1, "b*": -5, "C*": 5}, "sunlight_absorbed_by_an_opaque_piece_percent": 57, "daylight_through_a_10_nm_film_percent": 32, "width_of_hyperbolic_range_eV": 1.12, "absorption_of_a_small_sphere_in_water_um2_per_um3": {"400 to 700 nm": 8.7, "700 to 1350 nm": 6.0}, "mean_interband_ε2_from_800_to_2500_nm": 5.2}, "ground_state": {"method": "r²SCAN", "program": "dft", "energy_above_hull_meV_per_atom": 62, "magnetic_order": "none"}, "notes_on_the_results": {"notes": ["The free electrons' plasma energy is 3.57 eV (6.0 along a, 0.9 along b and 1.0 along c). The plasmon is given for light polarised along a, where the crystal conducts best. With the transitions between bands, the lowest plasmon lies at 1.54 eV, where that polarisation's ε₁ rises through zero and ε₂, with the free electrons' part, is 3.4. With such a loss a zero counts only if its width is under a fifth of its energy, and this one's width is 0.22 eV, which depends on the assumed damping. By axis, the lowest plasmons are: 1.54 eV along a, none under 8 eV (a zero at 0.20 eV is too damped) along b and none under 8 eV (a zero at 0.19 eV is too damped) along c.", "Up to 8 eV, the mean ε₂ of the transitions between bands has local peaks of 17 at 2.7 eV and 16 at 4.6 eV. For light polarised along a, the ε₂ of the transitions between bands is already over 1 at 0.3 eV, the lowest energy that is looked at, so no onset is given. It is over 1 at the plasmon, so no clear window, in which it would stay under 1, opens there.", "At 633 nm, depending on the polarisation, it reflects 34% along a, 40% along b and 42% along c, a contrast of 8 points.", "Between 0.5 and 5 eV, a small sphere of it in water absorbs with its most prominent peak at 1.44 eV, where its cross-section for each volume is 15 μm² per μm³ and ε is −3.2 + 3.6i for the polarisation that absorbs most. By 5 eV that cross-section has risen further, to 36. The sphere's plasmon needs ε₁ near −3.5 and a small ε₂.", "From 0.3 eV, the lowest energy that is looked at, to 1.42 eV the crystal is hyperbolic: ε₁ is negative for one polarisation and positive for another, and in both larger in size than ε₂. The loss matters least at 0.54 eV, where ε is −110 + 33i along a, 14 + 6.1i along b and 17 + 5.0i along c. Its upper end is set by the negative ε₁, and just beyond it ε is −3.5 + 3.7i along a.", "Its free electrons move almost only along one direction. Such a metal often opens a gap by a Peierls distortion, which needs a larger cell or less symmetry than the relaxation allows."]}, "run_times": {"this_property": ["r²SCAN single point with independent-particle optics (16 atoms, 200 k-points, 100-point k-mesh for the optics, 172 bands, k·p interpolation between the k-points): 2.9 min on 4 vCPUs (AMD EPYC)."]}}